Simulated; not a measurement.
{"material": "amorphous SiO₂/largely crystalline HfO₂ with an oxide layer of 75% Y and 25% Lu", "family": "dipole layers between amorphous silica and largely crystalline hafnia", "design": {"dopant": "Y", "codopant": "Lu", "share": 25}, "added_cations_1e14_per_cm2": {"Lu": 1.81, "Y": 5.44}, "method": "Learned potentials made this structure. NEP89 quenched the two films, and PET-MAD relaxed them, and then, with every mass set to 25 u, melted the middle of the stack at 5000 K, held it at 3200 K for 4.5 ps, cooled it to 1400 K in 9 ps and then to 100 K, and relaxed it. r²SCAN at 500 eV (PAW, Γ point, dipole correction) then relaxed it for up to 12 steps, towards 0.12 eV/Å. Atoms tagged 0 stayed where the potentials put them, and those tagged 2 moved as one body. The undoped stacks' and crystalline oxides' values were calculated beforehand in the DFT code, with the same PAW files. A threshold shift is the vacuum step of a blank, which is the same stack with a layer of HfO₂, less this stack's.", "check_against_measurements": "This method missed its check: for six elements, differences between mean shifts were 0.32 V off, where 0.25 was allowed and predicting no change gives 0.44. That supports a large change's direction, and not its size. The other quantities are unchecked. No measured shift was compared for Lu. Measured with Y alone, in other stacks: −0.14 V for 0.1 nm of its oxide, and −0.22 V for 0.7 nm (Zheng et al., IEEE Transactions on Electron Devices, 2022).", "limits": "There is no silicon channel, gate metal or fixed charge, and the layer was put at the interface by hand. The potentials have no explicit long-range electrostatics. PET-MAD's energies favour large dipoles more than r²SCAN's do, so it probably exaggerates differences between layers. The slab's free faces can set its gap. The melt's height is fixed by an assumed volume for each oxide, which the added thickness mostly repeats.", "note": "This is one small glass. Its step scatters from glass to glass by 0.6 to 1.2 V, depending on the layer, so only the mean of many is a prediction. A state's shares are as the DFT code divides it among the atoms, and another division would give other shares.", "zero_of_the_shifts": "The blank only adds HfO₂ to HfO₂, which should shift nothing, yet its vacuum step lies 0.26 ± 0.05 V from that of the stack with no layer, for an unknown cause. So the zero of these shifts is unsure by about that much, and those from the blank were mostly more negative than the measured ones.", "threshold_shift_of_all_cells_V": {"mean": -0.288, "standard_error": 0.077, "cells": 128, "mean_from_the_stack_with_no_layer": -0.024}, "r2SCAN": {"vacuum_step_hafnia_less_silica_eV": -1.016, "slab_gap_eV": 4.003, "highest_filled_state_shares": {"O": 0.95, "Si": 0.0, "Hf": 0.05, "Y": 0.0, "Lu": 0.0}, "lowest_empty_state_shares": {"O": 0.58, "Si": 0.02, "Hf": 0.28, "Y": 0.1, "Lu": 0.03}, "threshold_shift_V": -0.075, "largest_force_left_eV_per_angstrom": 0.118, "dopants": {"Lu": {"effective_coordination_number": 4.45, "oxygen_bond_angstrom": 2.164, "share_of_its_oxygens_on_Si": 0.22, "share_of_its_oxygens_on_Hf": 0.78}, "Y": {"effective_coordination_number": 5.25, "oxygen_bond_angstrom": 2.259, "share_of_its_oxygens_on_Si": 0.29, "share_of_its_oxygens_on_Hf": 0.81}}, "Si_O_Si_bridges": 44, "oxygens_on_one_Si": 8, "O_O_bonds": 0}, "structure_from_the_learned_potentials": {"cell_angstrom": [10.5, 10.5, 29.0], "elements": "O O O Si O O Si Si O O O O O O Si O O Si Si O O O Si O O Si Si Si Si O O O Si Si O O O O O O O O O Si O Si O O O O O O Si Si Si O Si O Si O Si O O Si O Si Si O O O O O O O Hf Hf O O O Hf O O O Hf O Hf Hf O O O O Hf O Hf O O Hf O Hf O Hf O O Hf O Hf O O O O O O Hf O O O O Hf Hf Hf O O O O O Hf O Hf O O O Hf Hf Hf O O Hf O Hf O O O O O O O O O O Y O Y O Lu Y O O Y Y O Lu O Y O", "tags": "01010100010011000111100111110000001010000111001100110011100000001111001121211112211112222111111121111222212212222111221122211112121121122122112111111111111111111111", "positions_angstrom": [[1.491, 1.993, 8.667], [2.46, 4.803, 9.593], [9.067, 2.102, 5.162], [6.364, 6.081, 11.147], [9.126, 8.83, 7.319], [9.776, 6.09, 18.843], [10.117, 4.784, 8.043], [3.852, 3.66, 6.33], [1.049, 8.034, 7.386], [4.791, 8.824, 10.138], [8.272, 7.332, 5.319], [5.706, 0.946, 7.888], [7.289, 1.971, 9.862], [0.29, 10.197, 8.658], [5.2, 6.271, 6.945], [8.322, 10.027, 5.124], [3.523, 3.583, 7.89], [0.601, 0.982, 9.52], [3.634, 5.934, 9.727], [10.127, 5.64, 12.22], [0.832, 8.416, 12.14], [2.605, 4.09, 5.418], [10.39, 8.672, 8.322], [1.418, 0.937, 11.007], [5.986, 6.193, 12.722], [8.591, 1.972, 10.874], [6.341, 8.938, 10.559], [9.26, 4.848, 11.112], [1.323, 4.971, 5.793], [8.034, 4.657, 5.515], [4.728, 7.453, 5.939], [4.507, 6.543, 8.392], [7.152, 0.854, 8.64], [3.943, 8.838, 6.235], [2.368, 0.238, 14.2], [4.949, 4.838, 6.241], [9.998, 4.777, 9.641], [9.481, 3.463, 7.339], [6.614, 1.457, 5.443], [8.233, 0.871, 7.42], [0.058, 4.29, 5.053], [7.136, 9.954, 9.538], [3.891, 0.553, 12.032], [3.586, 9.424, 9.297], [1.112, 4.947, 7.421], [1.286, 8.006, 5.773], [9.706, 1.642, 9.787], [3.274, 2.712, 10.516], [4.82, 10.1, 5.808], [6.773, 6.34, 7.206], [9.11, 3.304, 11.625], [0.04, 7.811, 9.704], [9.26, 3.594, 5.722], [5.319, 1.043, 6.298], [2.585, 3.252, 9.13], [5.094, 0.325, 14.362], [3.094, 1.148, 10.787], [9.29, 6.03, 7.404], [9.034, 8.709, 5.694], [0.013, 8.662, 5.045], [8.076, 6.075, 6.322], [2.578, 8.879, 5.385], [1.52, 6.485, 5.296], [8.101, 0.973, 5.798], [4.944, 5.431, 10.595], [3.761, 0.888, 13.618], [1.385, 7.989, 10.699], [3.667, 0.534, 9.416], [3.565, 8.89, 7.814], [4.25, 2.17, 5.902], [6.386, 9.209, 12.156], [8.682, 0.908, 12.079], [6.901, 5.448, 23.248], [1.112, 0.714, 16.572], [4.189, 5.685, 23.348], [2.384, 8.782, 19.345], [2.554, 4.455, 15.292], [4.243, 8.307, 19.102], [9.682, 5.638, 14.877], [4.305, 1.782, 23.388], [8.213, 0.334, 23.39], [7.715, 8.606, 17.781], [7.131, 4.024, 19.958], [6.096, 9.098, 18.805], [1.38, 3.052, 17.564], [6.97, 7.376, 22.562], [1.407, 3.641, 21.779], [5.267, 7.398, 23.781], [10.486, 3.565, 23.368], [1.06, 5.712, 17.152], [5.286, 10.097, 17.253], [2.115, 2.502, 15.698], [2.248, 8.251, 17.412], [8.544, 9.608, 16.324], [8.254, 1.579, 21.045], [6.297, 6.957, 19.454], [9.563, 9.156, 23.184], [4.07, 5.495, 17.587], [0.711, 4.585, 18.785], [9.051, 0.653, 17.987], [7.871, 1.959, 19.092], [8.029, 8.134, 23.955], [8.316, 6.258, 21.417], [9.179, 5.185, 22.942], [5.696, 2.032, 21.955], [5.736, 1.488, 16.24], [2.719, 2.192, 22.306], [4.899, 5.472, 21.534], [2.521, 4.862, 12.621], [2.335, 5.098, 22.785], [2.984, 0.074, 23.548], [8.488, 9.089, 21.473], [6.391, 3.954, 21.8], [7.74, 5.57, 17.311], [3.206, 9.536, 21.204], [2.234, 4.258, 20.001], [10.262, 6.845, 23.428], [4.178, 9.012, 23.018], [1.004, 4.832, 13.751], [2.875, 6.492, 16.054], [4.636, 3.732, 23.863], [5.497, 0.093, 23.508], [8.024, 3.372, 22.846], [7.362, 8.617, 14.888], [2.03, 7.012, 20.135], [7.888, 5.842, 19.407], [6.471, 2.608, 17.76], [9.39, 1.877, 22.725], [1.421, 0.09, 19.547], [0.211, 0.428, 23.335], [9.703, 3.074, 18.894], [0.423, 1.36, 18.287], [6.833, 0.192, 21.882], [9.623, 6.306, 16.704], [6.612, 0.309, 19.709], [2.882, 7.426, 23.244], [1.692, 0.296, 21.814], [0.674, 2.748, 14.195], [1.298, 6.903, 22.036], [5.803, 8.846, 21.615], [0.402, 1.909, 21.213], [0.092, 5.191, 21.339], [0.84, 8.872, 22.151], [3.483, 2.444, 13.819], [9.568, 9.944, 14.222], [2.662, 6.968, 10.532], [1.511, 6.712, 14.521], [9.936, 8.141, 16.127], [2.18, 9.243, 10.042], [7.374, 10.492, 13.575], [3.779, 8.153, 15.179], [4.11, 6.131, 19.571], [4.892, 5.922, 15.151], [5.868, 4.704, 16.669], [0.356, 0.782, 13.207], [7.529, 0.755, 15.64], [3.704, 1.584, 16.462], [3.14, 9.884, 16.226], [10.165, 7.698, 13.844], [5.717, 3.231, 15.188], [5.586, 7.74, 14.152], [7.681, 5.176, 10.922], [4.377, 4.448, 13.568], [6.858, 7.421, 10.374]]}, "structure_after_r2SCAN": {"cell_angstrom": [10.5, 10.5, 29.0], "elements": "O O O Si O O Si Si O O O O O O Si O O Si Si O O O Si O O Si Si Si Si O O O Si Si O O O O O O O O O Si O Si O O O O O O Si Si Si O Si O Si O Si O O Si O Si Si O O O O O O O Hf Hf O O O Hf O O O Hf O Hf Hf O O O O Hf O Hf O O Hf O Hf O Hf O O Hf O Hf O O O O O O Hf O O O O Hf Hf Hf O O O O O Hf O Hf O O O Hf Hf Hf O O Hf O Hf O O O O O O O O O O Y O Y O Lu Y O O Y Y O Lu O Y O", "tags": "01010100010011000111100111110000001010000111001100110011100000001111001121211112211112222111111121111222212212222111221122211112121121122122112111111111111111111111", "positions_angstrom": [[1.491, 1.993, 8.667], [2.427, 4.808, 9.571], [9.067, 2.102, 5.162], [6.345, 6.047, 11.058], [9.126, 8.83, 7.319], [9.71, 5.973, 18.718], [10.117, 4.784, 8.043], [3.852, 3.66, 6.33], [1.049, 8.034, 7.386], [4.776, 8.852, 10.131], [8.272, 7.332, 5.319], [5.706, 0.946, 7.888], [7.29, 1.956, 9.868], [0.226, 10.208, 8.686], [5.2, 6.271, 6.945], [8.322, 10.027, 5.124], [3.523, 3.583, 7.89], [0.578, 1.005, 9.514], [3.606, 5.93, 9.71], [10.064, 5.672, 12.166], [0.823, 8.475, 12.117], [2.605, 4.09, 5.418], [10.39, 8.672, 8.322], [1.408, 0.934, 10.982], [6.013, 6.15, 12.632], [8.604, 1.98, 10.869], [6.336, 8.91, 10.508], [9.219, 4.844, 11.071], [1.323, 4.971, 5.793], [8.034, 4.657, 5.515], [4.728, 7.453, 5.939], [4.507, 6.543, 8.392], [7.152, 0.854, 8.64], [3.943, 8.838, 6.235], [2.401, 0.117, 14.119], [4.949, 4.838, 6.241], [10.014, 4.75, 9.636], [9.481, 3.463, 7.339], [6.614, 1.457, 5.443], [8.233, 0.871, 7.42], [0.058, 4.29, 5.053], [7.142, 9.937, 9.508], [3.897, 0.488, 11.94], [3.577, 9.441, 9.284], [1.112, 4.947, 7.421], [1.286, 8.006, 5.773], [9.725, 1.754, 9.762], [3.279, 2.71, 10.498], [4.82, 10.1, 5.808], [6.773, 6.34, 7.206], [9.039, 3.325, 11.647], [0.04, 7.801, 9.696], [9.26, 3.594, 5.722], [5.319, 1.043, 6.298], [2.576, 3.255, 9.123], [5.114, 0.241, 14.253], [3.077, 1.142, 10.741], [9.29, 6.03, 7.404], [9.034, 8.709, 5.694], [0.013, 8.662, 5.045], [8.076, 6.075, 6.322], [2.578, 8.879, 5.385], [1.52, 6.485, 5.296], [8.101, 0.973, 5.798], [4.908, 5.386, 10.556], [3.769, 0.796, 13.531], [1.381, 8.001, 10.69], [3.636, 0.549, 9.354], [3.565, 8.89, 7.814], [4.25, 2.17, 5.902], [6.41, 9.134, 12.106], [8.731, 0.866, 12.017], [6.843, 5.372, 23.112], [1.073, 0.612, 16.452], [4.131, 5.609, 23.212], [2.307, 8.697, 19.222], [2.504, 4.356, 15.178], [4.169, 8.249, 18.949], [9.639, 5.512, 14.787], [4.247, 1.707, 23.251], [8.155, 0.258, 23.254], [7.687, 8.504, 17.725], [7.076, 3.949, 19.824], [6.041, 9.011, 18.712], [1.341, 2.952, 17.451], [6.912, 7.3, 22.425], [1.348, 3.565, 21.642], [5.209, 7.322, 23.645], [10.428, 3.49, 23.231], [1.014, 5.62, 17.028], [5.276, 10.008, 17.131], [2.082, 2.397, 15.606], [2.18, 8.14, 17.295], [8.501, 9.508, 16.258], [8.194, 1.511, 20.911], [6.218, 6.876, 19.349], [9.505, 9.08, 23.047], [4.025, 5.427, 17.451], [0.658, 4.486, 18.653], [8.998, 0.546, 17.882], [7.82, 1.884, 18.968], [7.971, 8.058, 23.818], [8.258, 6.182, 21.281], [9.121, 5.109, 22.805], [5.638, 1.956, 21.818], [5.722, 1.415, 16.118], [2.661, 2.116, 22.17], [4.841, 5.396, 21.397], [2.43, 4.731, 12.508], [2.276, 5.022, 22.649], [2.925, -0.001, 23.411], [8.43, 9.013, 21.336], [6.333, 3.878, 21.663], [7.666, 5.492, 17.19], [3.141, 9.443, 21.071], [2.185, 4.179, 19.867], [10.204, 6.769, 23.291], [4.12, 8.936, 22.881], [0.949, 4.698, 13.677], [2.815, 6.408, 15.932], [4.578, 3.657, 23.726], [5.439, 0.017, 23.371], [7.966, 3.296, 22.71], [7.291, 8.552, 14.834], [1.966, 6.921, 19.997], [7.817, 5.772, 19.281], [6.425, 2.543, 17.627], [9.332, 1.801, 22.588], [1.373, 0.016, 19.415], [0.153, 0.352, 23.199], [9.647, 2.976, 18.752], [0.367, 1.265, 18.158], [6.775, 0.116, 21.746], [9.561, 6.196, 16.598], [6.546, 0.24, 19.579], [2.824, 7.35, 23.107], [1.634, 0.22, 21.678], [0.664, 2.609, 14.095], [1.24, 6.827, 21.9], [5.745, 8.771, 21.478], [0.344, 1.836, 21.076], [0.028, 5.112, 21.203], [0.782, 8.796, 22.014], [3.461, 2.347, 13.71], [9.524, 9.813, 14.142], [2.659, 6.974, 10.54], [1.471, 6.602, 14.402], [9.868, 8.026, 16.018], [2.169, 9.244, 10.014], [7.407, 10.426, 13.505], [3.728, 8.078, 15.077], [4.037, 6.054, 19.439], [4.826, 5.84, 15.005], [5.818, 4.626, 16.524], [0.384, 0.587, 13.158], [7.522, 0.681, 15.553], [3.688, 1.494, 16.337], [3.14, 9.786, 16.166], [10.123, 7.578, 13.748], [5.682, 3.143, 15.042], [5.541, 7.699, 14.043], [7.656, 5.152, 10.778], [4.31, 4.358, 13.436], [6.81, 7.387, 10.267]]}, "run_times": ["melt and quench of 2 cells with the learned potential PET-MAD, 64 runs (164 atoms): 2,551 to 5,134 s each on 4 vCPUs (AMD EPYC, Intel Xeon).", "r²SCAN relaxation, 128 runs (164 atoms): 140 to 786 s each on 16 vCPUs (AMD EPYC, Intel Xeon).", "HSE06 single point, 4 runs (164 atoms): 558 to 772 s each on 16 vCPUs (AMD EPYC)."]}